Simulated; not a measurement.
{"material": "Fddd TiGe₂(111) on Pbcn W₂C(111)", "family": "joints between two conductors", "design": {"substrate": "W2C", "film": "TiGe2", "fit": 1}, "method": "One abrupt interface between two stoichiometric slabs in vacuum, at 0 K, with the film strained to the substrate. Indices are on the axes of each space group's standard setting. Each crystal was relaxed beforehand in r²SCAN+rVV10 in VASP. The learned potential PET-MAD ranked its faces and endings, and with D3 chose the arrangement, and but for magnetic metals and some other magnets set the film's thinning and inner displacements and each slab's far face, which DFT holds as they are. r²SCAN+rVV10 in our DFT code (PAW, 480 eV, dipole correction) relaxed up to 6 Å on each side of the interface, and the same atoms of each slab alone, for up to three pairs of endings. The values are those of the pair with the highest work of separation less the cost of its two cuts, which is the potential's less what the bare slabs gain in DFT.", "check_against_measurements": {"summary": "The works were compared with published values for 30 pairs. The 6 pairs of solid elements, whose values rest on estimated surface energies, were 0.27 J/m² off (root mean square), but the 24 of a metal on a carbide, nitride or boride, mostly measured as liquid drops and then raised by 28% (the median by which the solid metals' calculated surface energies exceed their liquids' measured surface tensions), were 1.3 J/m² too high on average, and their differences hardly beat predicting none (1.15 against 1.26 J/m²). The work functions of 41 faces, nearly all of elements, were 0.31 eV off, and 0.11 eV too low on average. Works between other compounds, and the distance, are unchecked. About a fifth of the library was added after this comparison: most of its magnets, ordered alloys and semimetals, every crystal of over 24 atoms, and those with Pr, Nd or a noble gas.", "properties": {"work of separation": {"bar": "missed, with an error in a change of 1.18 J/m², against a bar of 0.45 and 1.44 for predicting no change", "least_change_taken_as_resolved": "1.45 J/m²"}, "contact potential": {"bar": "missed, with an error in a change of 0.41 eV, against a bar of 0.30 and 0.82 for predicting no change", "least_change_taken_as_resolved": "0.45 eV"}}}, "warnings": ["Nothing tests how far the two crystals would react in time, or whether this interface could be grown. Other faces, endings or oxygen contents can give very different values."], "substrate": {"formula": "W2C", "space_group": "Pbcn", "lattice_lengths_A": [4.705, 6.063, 5.194], "face": "(111)", "cells_in_the_ending": 1, "outer_planes_before_relaxing": "W₂, W₂ at 0.9 Å, WC₂ at 1.3 Å, WC₂ at 1.9 Å", "on_the_relaxed_bare_face": "each element's outermost atom lies at a depth of 0.0 Å for W and 0.8 Å for C", "bare_work_function_eV": 4.44}, "film": {"formula": "TiGe2", "space_group": "Fddd", "lattice_lengths_A": [5.016, 8.589, 8.74], "face": "(111)", "cells_in_the_ending": 1, "outer_planes_before_relaxing": "Ge, Ge at 1.0 Å, Ti at 1.3 Å, Ti at 2.3 Å", "on_the_relaxed_bare_face": "each element's outermost atom lies at a depth of 0.0 Å for Ge and 1.1 Å for Ti", "note": "The lattice lengths are the unstrained crystal's, and the bare levels the strained film's.", "bare_work_function_eV": 4.51}, "fit": "4 cells of TiGe₂(111) on 2 of W₂C(111), with [2-1-1] along [01-1], in 98.0 Å² and 168 atoms; the film is strained by +5.0% and −3.7% in the plane and −0.6% along its normal", "values": {"work_of_separation_J_per_m2": 3.43, "shortest_distance_across_A": 2.55, "contact_potential_eV": 0.07}, "standard_errors": {}, "definitions": {"work_of_separation_J_per_m2": "The energy to part the interface into two relaxed slabs, with the film still strained.", "shortest_distance_across_A": "The shortest distance between an atom of the substrate and one of the film.", "contact_potential_eV": "The film's work function less the substrate's, on the bare faces that join."}, "search": ["the learned potential PET-MAD, with D3's dispersion, relaxed 48 placings of 3 pairs of endings, and has a work of separation of 3.61 J/m² for this one", "W₂C ends, before relaxing and in one cell of its face, in W₂, W₂ at 0.9 Å, WC₂ at 1.3 Å, WC₂ at 1.9 Å", "TiGe₂ ends, before relaxing and in one cell of its face, in Ge, Ge at 1.0 Å, Ti at 1.3 Å, Ti at 2.3 Å"], "other_endings": ["in the same DFT with W₂C ending in W, W₂ at 0.7 Å, WC₂ at 1.1 Å, WC₂ at 1.7 Å (the cut goes through a plane of W₂, and leaves it partly filled, with W), which ranks 0.45 J/m² behind: contact potential +0.24 eV and work of separation 2.98 J/m², with a bare work function of 4.27 eV for W₂C and Ge–W nearest across (its joined cell's furthest atom, of Ge, moved 1.15 Å)", "in the same DFT with W₂C ending in W₂, WC₂ at 0.5 Å, WC₂ at 1.2 Å, W₂ at 1.6 Å, which ranks 0.88 J/m² behind: contact potential +0.18 eV and work of separation 2.54 J/m², with a bare work function of 4.33 eV for W₂C and Ti–C nearest across (its joined cell's furthest atom, of Ge, moved 0.98 Å)"], "bonding": "shortest distance across 2.55 Å (Ge–W, the film's atom first); contacts within 1.17 times their covalent radii and 0.7 Å of both atoms' shortest: Ge–W 27.5 per nm² at 2.55–3.29 Å, Ti–W 8.2 per nm² at 2.61–3.40 Å", "structure": {"cell_A": [[3.85, 6.994, 0.0], [-10.167, 6.994, 0.0], [0.0, 0.0, 38.4]], "symbols": "W W C C W W C C W W W W W W C C W W C C W W W W W W C C W W C C W W W W W W C C W W C C W W W W W W C C W W C C W W W W W W C C W W C C W W W W W W C C W W C C W W W W W W C C W W C C W W W W Ge Ge Ti Ti Ge Ge Ge Ge Ti Ti Ge Ge Ge Ge Ti Ti Ge Ge Ge Ge Ti Ti Ge Ge Ge Ge Ti Ti Ge Ge Ge Ge Ti Ti Ge Ge Ge Ge Ti Ti Ge Ge Ge Ge Ti Ti Ge Ge Ge Ge Ti Ti Ge Ge Ge Ge Ti Ti Ge Ge Ge Ge Ti Ti Ge Ge Ge Ge Ti Ti Ge Ge", "substrate_atoms": 96, "positions_from_the_learned_potential_A": [[-8.42, 10.13, 7.73], [-6.15, 8.17, 7.93], [0.43, 4.69, 7.81], [-8.22, 8.04, 7.66], [-0.05, 0.94, 8.31], [-0.97, 6.05, 8.46], [-4.68, 9.45, 8.48], [-6.22, 12.85, 8.46], [1.88, 5.85, 8.82], [-6.14, 10.85, 9.05], [-0.13, 3.54, 9.57], [-8.01, 8.66, 9.88], [-5.12, 8.38, 10.43], [-6.08, 13.44, 10.66], [-6.57, 9.84, 10.87], [2.0, 6.29, 10.86], [-0.09, 6.16, 11.07], [2.17, 4.26, 11.43], [-8.51, 7.63, 11.66], [0.09, 4.14, 11.62], [-5.16, 11.02, 11.87], [0.2, 2.1, 12.11], [-7.05, 8.77, 12.65], [2.12, 6.92, 12.89], [-1.98, 6.6, 13.41], [0.25, 4.67, 13.67], [-0.26, 1.05, 13.9], [-1.86, 4.54, 13.86], [-7.1, 11.4, 14.13], [-4.86, 9.52, 14.44], [1.65, 5.87, 14.66], [-6.94, 9.39, 14.72], [1.13, 2.24, 14.94], [-6.83, 7.34, 15.19], [-3.92, 7.04, 15.62], [-1.7, 5.15, 15.84], [1.19, 4.81, 16.45], [-6.72, 9.92, 16.77], [-0.25, 6.27, 16.88], [1.33, 2.78, 17.02], [-0.79, 2.59, 17.19], [-8.75, 7.72, 17.4], [-5.33, 11.06, 17.79], [-3.74, 7.6, 17.74], [-5.78, 7.47, 17.95], [-6.8, 12.46, 18.21], [-0.82, 5.21, 18.6], [1.37, 3.5, 18.98], [-1.41, 10.13, 7.73], [0.85, 8.17, 7.93], [-6.58, 4.69, 7.81], [-1.21, 8.04, 7.66], [-3.21, 7.93, 8.31], [-7.98, 6.05, 8.46], [-1.52, 2.45, 8.48], [-3.06, 5.86, 8.46], [-5.13, 5.85, 8.82], [-2.98, 3.86, 9.05], [-3.29, 10.54, 9.57], [-1.0, 8.66, 9.88], [-1.97, 1.38, 10.43], [-2.92, 6.45, 10.66], [-3.41, 2.84, 10.87], [-5.01, 6.29, 10.86], [-7.1, 6.16, 11.07], [-4.83, 4.26, 11.43], [-1.5, 7.63, 11.66], [-3.07, 11.13, 11.62], [-2.0, 4.03, 11.87], [-2.96, 9.09, 12.11], [-0.04, 8.77, 12.65], [-4.89, 6.92, 12.89], [-8.97, 6.6, 13.44], [-6.78, 4.68, 13.67], [-3.43, 8.07, 13.87], [-5.01, 11.55, 13.91], [-3.96, 4.43, 14.07], [-1.68, 2.51, 14.42], [-5.38, 5.89, 14.65], [0.07, 9.4, 14.66], [-2.03, 9.26, 14.88], [0.2, 7.33, 15.11], [3.12, 6.97, 15.68], [-4.87, 12.15, 15.94], [-5.83, 4.84, 16.42], [-3.57, 2.89, 16.67], [-7.24, 6.28, 17.01], [-1.82, 9.77, 16.93], [-3.93, 9.61, 17.16], [-1.71, 7.73, 17.37], [-2.19, 4.03, 17.64], [-0.59, 0.57, 17.78], [1.21, 7.48, 17.74], [-3.64, 5.53, 17.88], [-3.94, 12.24, 18.72], [-1.63, 10.6, 18.86], [-4.87, 6.56, 30.74], [-6.97, 8.26, 30.0], [-7.08, 5.54, 29.65], [-4.27, 4.49, 28.73], [-5.13, 7.07, 28.31], [-2.83, 11.23, 27.42], [-7.57, 6.82, 27.15], [-4.63, 5.73, 26.14], [-5.53, 8.29, 25.84], [-7.16, 5.54, 24.9], [-8.0, 8.09, 24.45], [-5.16, 7.1, 23.6], [-5.44, 4.5, 23.29], [-7.53, 6.78, 22.08], [-3.98, 11.14, 21.92], [-5.53, 8.34, 21.13], [-5.43, 5.86, 20.22], [-7.73, 8.09, 19.7], [-0.4, 8.31, 30.74], [-2.51, 10.01, 30.0], [-2.61, 7.29, 29.65], [0.2, 6.23, 28.73], [-0.66, 8.82, 28.31], [-2.22, 5.98, 27.42], [-3.1, 8.57, 27.15], [-0.17, 7.48, 26.14], [-1.06, 10.04, 25.84], [-2.69, 7.28, 24.9], [-3.52, 9.82, 24.47], [-0.62, 8.77, 23.61], [-0.94, 6.22, 23.28], [-3.02, 8.51, 22.21], [-3.38, 5.89, 22.21], [-1.05, 9.97, 21.28], [-0.84, 7.73, 19.89], [-3.81, 9.62, 19.8], [0.22, 3.06, 30.74], [-1.89, 4.76, 30.0], [-1.99, 2.05, 29.65], [-9.35, 7.98, 28.73], [-0.04, 3.58, 28.31], [2.25, 7.73, 27.42], [-2.48, 3.32, 27.15], [0.45, 2.23, 26.14], [-0.45, 4.79, 25.84], [-2.02, 2.01, 24.88], [-2.93, 4.55, 24.55], [0.02, 3.57, 23.56], [-0.28, 0.93, 23.15], [-2.33, 3.21, 22.28], [1.13, 7.58, 21.99], [-0.48, 4.8, 21.19], [-0.63, 2.26, 20.35], [-3.06, 4.41, 20.09], [-5.48, 11.81, 30.74], [2.58, 6.51, 30.0], [-7.69, 10.79, 29.65], [-4.88, 9.73, 28.73], [-5.74, 12.32, 28.31], [-7.3, 9.48, 27.42], [1.98, 5.07, 27.15], [-5.25, 10.98, 26.14], [-6.15, 13.53, 25.84], [-7.74, 10.79, 24.88], [1.57, 6.34, 24.53], [-5.68, 12.35, 23.54], [-6.01, 9.7, 23.26], [2.08, 5.03, 22.32], [-8.41, 9.37, 21.89], [-6.14, 13.61, 20.86], [-6.48, 10.98, 20.5], [1.45, 6.04, 19.89]], "relaxed_positions_A": [[-8.42, 10.13, 7.73], [-6.15, 8.17, 7.93], [0.43, 4.69, 7.81], [-8.22, 8.04, 7.66], [-0.05, 0.94, 8.31], [-0.97, 6.05, 8.46], [-4.68, 9.45, 8.48], [-6.22, 12.85, 8.46], [1.88, 5.85, 8.82], [-6.14, 10.85, 9.05], [-0.13, 3.54, 9.57], [-8.01, 8.66, 9.88], [-5.12, 8.38, 10.43], [-6.08, 13.44, 10.66], [-6.57, 9.84, 10.87], [2.0, 6.29, 10.86], [-0.09, 6.16, 11.07], [2.17, 4.26, 11.43], [-8.51, 7.63, 11.66], [0.09, 4.14, 11.62], [-5.16, 11.02, 11.87], [0.2, 2.1, 12.11], [-7.05, 8.77, 12.65], [2.12, 6.92, 12.89], [-2.0, 6.61, 13.42], [0.22, 4.66, 13.67], [-0.28, 1.05, 13.9], [-1.87, 4.54, 13.87], [-7.12, 11.41, 14.11], [-4.87, 9.52, 14.45], [1.63, 5.89, 14.66], [-6.95, 9.4, 14.72], [1.13, 2.24, 14.93], [-6.85, 7.35, 15.19], [-3.93, 7.03, 15.65], [-1.71, 5.18, 15.86], [1.16, 4.84, 16.43], [-6.74, 9.96, 16.77], [-0.28, 6.28, 16.9], [1.31, 2.82, 17.02], [-0.82, 2.61, 17.14], [-8.78, 7.76, 17.37], [-5.33, 11.12, 17.77], [-3.77, 7.64, 17.75], [-5.84, 7.51, 17.97], [-6.84, 12.49, 18.24], [-0.82, 5.21, 18.61], [1.42, 3.54, 18.98], [-1.41, 10.13, 7.73], [0.85, 8.17, 7.93], [-6.58, 4.69, 7.81], [-1.21, 8.04, 7.66], [-3.21, 7.93, 8.31], [-7.98, 6.05, 8.46], [-1.52, 2.45, 8.48], [-3.06, 5.86, 8.46], [-5.13, 5.85, 8.82], [-2.98, 3.86, 9.05], [-3.29, 10.54, 9.57], [-1.0, 8.66, 9.88], [-1.97, 1.38, 10.43], [-2.92, 6.45, 10.66], [-3.41, 2.84, 10.87], [-5.01, 6.29, 10.86], [-7.1, 6.16, 11.07], [-4.83, 4.26, 11.43], [-1.5, 7.63, 11.66], [-3.07, 11.13, 11.62], [-2.0, 4.03, 11.87], [-2.96, 9.09, 12.11], [-0.04, 8.77, 12.65], [-4.89, 6.92, 12.89], [-8.98, 6.61, 13.43], [-6.8, 4.7, 13.66], [-3.45, 8.07, 13.88], [-5.03, 11.54, 13.91], [-3.96, 4.43, 14.08], [-1.69, 2.52, 14.43], [-5.39, 5.91, 14.66], [0.05, 9.41, 14.68], [-2.04, 9.27, 14.89], [0.17, 7.33, 15.13], [3.11, 6.98, 15.67], [-4.89, 12.16, 15.94], [-5.87, 4.86, 16.4], [-3.62, 2.92, 16.69], [-7.28, 6.3, 17.01], [-1.88, 9.79, 16.94], [-3.97, 9.61, 17.18], [-1.71, 7.76, 17.4], [-2.19, 4.07, 17.63], [-0.62, 0.62, 17.77], [1.18, 7.54, 17.72], [-3.66, 5.57, 17.92], [-3.98, 12.31, 18.78], [-1.65, 10.66, 18.84], [-4.83, 6.59, 30.78], [-6.94, 8.29, 30.05], [-7.04, 5.57, 29.69], [-4.23, 4.52, 28.77], [-5.09, 7.1, 28.35], [-2.8, 11.26, 27.46], [-7.53, 6.85, 27.19], [-4.6, 5.76, 26.18], [-5.5, 8.32, 25.88], [-7.13, 5.58, 24.93], [-7.98, 8.12, 24.49], [-5.11, 7.15, 23.61], [-5.43, 4.54, 23.28], [-7.5, 6.84, 22.17], [-3.98, 11.21, 21.99], [-5.55, 8.38, 21.11], [-5.34, 5.92, 20.18], [-7.81, 8.05, 19.73], [-0.37, 8.34, 30.78], [-2.47, 10.04, 30.05], [-2.57, 7.32, 29.69], [0.24, 6.26, 28.77], [-0.63, 8.85, 28.35], [-2.18, 6.01, 27.46], [-3.07, 8.6, 27.19], [-0.13, 7.51, 26.18], [-1.03, 10.07, 25.88], [-2.68, 7.31, 24.91], [-3.49, 9.84, 24.49], [-0.62, 8.8, 23.64], [-0.94, 6.27, 23.26], [-3.0, 8.53, 22.2], [-3.38, 5.93, 22.17], [-1.05, 9.97, 21.29], [-0.78, 7.71, 19.9], [-3.81, 9.72, 19.86], [0.25, 3.09, 30.78], [-1.85, 4.79, 30.05], [-1.96, 2.08, 29.69], [-9.31, 8.01, 28.77], [-0.01, 3.61, 28.35], [2.28, 7.76, 27.46], [-2.45, 3.35, 27.19], [0.48, 2.26, 26.18], [-0.41, 4.82, 25.88], [-1.99, 2.04, 24.89], [-2.9, 4.58, 24.55], [0.04, 3.6, 23.61], [-0.25, 0.96, 23.16], [-2.33, 3.26, 22.32], [1.12, 7.64, 22.01], [-0.45, 4.83, 21.22], [-0.61, 2.31, 20.4], [-3.05, 4.37, 20.08], [-5.45, 11.84, 30.78], [2.61, 6.54, 30.05], [-7.66, 10.82, 29.69], [-4.85, 9.76, 28.77], [-5.71, 12.35, 28.35], [-7.26, 9.51, 27.46], [2.02, 5.1, 27.19], [-5.22, 11.0, 26.18], [-6.11, 13.56, 25.88], [-7.7, 10.84, 24.9], [1.6, 6.37, 24.55], [-5.66, 12.38, 23.61], [-5.99, 9.74, 23.28], [2.1, 5.09, 22.32], [-8.39, 9.44, 21.94], [-6.08, 13.67, 20.85], [-6.46, 11.04, 20.52], [1.44, 6.1, 19.89]], "largest_force_eV_per_A": 0.075}, "run_times": ["structure search with the learned potential PET-MAD and D3 (168 atoms): 513 s on 16 vCPUs (AMD EPYC).", "r²SCAN+rVV10 relaxation of a slab in our DFT code, 7 runs (72 to 168 atoms): 108 to 991 s each on 16 vCPUs (AMD EPYC).", "r²SCAN+rVV10 single point of a slab in our DFT code, 3 runs (168 atoms): 167 to 503 s each on 60 vCPUs (AMD EPYC, Intel Xeon).", "r²SCAN+rVV10 single point of a slab in our DFT code, 4 runs (72 to 96 atoms): 60 to 128 s each on 16 vCPUs (AMD EPYC)."]}